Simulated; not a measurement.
{"series": "Ge on In in InP", "what_changes": "the dopant's concentration, and with it the shape of its ordered array", "about": "These values are gathered from the members' own records, and the series may have further members that aren't given here. A pair of members is compared in the methods that have both. The methods disagree on it if two put it in opposite orders, each by more than any stated margin, and it's otherwise too close to tell if one is within that margin. Signs are counted likewise. A percentage is null where the mean size is within the margin. Agreement between methods doesn't show that they're right.", "quantities": [{"quantity": "the lattice's mean linear strain over the dopants' density, in Å³", "methods_and_checks": ["r²SCAN in VASP 6.6.1 (our patched build): the stress of an ordered supercell, relaxed at the undoped lattice, over the host's stiffness. Against measured lattices, for 17 dopants in Si, Ge, diamond, GaAs, GaSb and two oxides, the median error in the strain over the dopants' density was 0.25 Å³, or 9%, with every sign right, which passed our check. In those oxides, Nb's in SrTiO₃ was 1% too large, and Sn's in In₂O₃ 37% too small. It has no layered host."], "members": [{"member": "1.56% of the In sites (3.1×10²⁰ cm⁻³)", "note": "In TASK it has a moment. In r²SCAN, TASK and LAK its carriers are neither clearly free nor clearly bound. In r²SCAN, TASK and LAK a band edge isn't well defined.", "r²SCAN": -0.96}, {"member": "3.12% of the In sites (6.1×10²⁰ cm⁻³)", "note": "In TASK and LAK it has a moment. In r²SCAN, TASK and LAK its carriers are neither clearly free nor clearly bound. In r²SCAN, TASK and LAK a band edge isn't well defined.", "r²SCAN": -1.28}, {"member": "3.7% of the In sites (7.3×10²⁰ cm⁻³)", "note": "In r²SCAN, TASK and LAK its carriers are neither clearly free nor clearly bound. In r²SCAN, TASK and LAK a band edge isn't well defined.", "r²SCAN": -1.41}, {"member": "6.25% of the In sites (1.2×10²¹ cm⁻³)", "note": "In TASK and LAK it has a moment. In HSE06, r²SCAN, TASK and LAK its carriers are neither clearly free nor clearly bound. In HSE06, r²SCAN, TASK and LAK a band edge isn't well defined.", "r²SCAN": -1.33}]}]}